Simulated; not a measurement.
{"formula": "Co4PdPt4", "space_group": "I4/mmm", "property": "relaxed structure and formation energy", "method": {"name": "r²SCAN", "program": "dft", "known_error": "On magnetic metals in our tests, it missed measured formation enthalpies by 0.08 eV per atom and volumes by 2% on average. Its competing phases and elements may have used any of our builds. Put on one zero, their energies agreed within 0.13 meV per atom in nine of ten, but about one magnetic run in fifty ended in another state."}, "notes": ["A learned potential took the relaxation's first steps, and DFT finished it. No distortion of lower symmetry was looked for, except any that an order of spins or orbitals brings, so the crystal may be unstable against one.", "The values with spin–orbit coupling rest on a further run, with no atom moved and the spins started along c. All the others leave it out.", "The hull is built from a list of measured and predicted phases of these elements, in the same method. Most of those were relaxed by a learned potential and then loosely by DFT, which in a few left the potential's cell as it was.", "In our tests the cohesive energies of 22 transition metals missed by 0.4 eV per atom on average, and a compound carries its elements' errors in proportion.", "The states at the Fermi level are averaged over about 0.1 eV.", "The formation energy is relative to ferromagnetic fcc Co (lower in r²SCAN than its usual form), fcc Pd (ferromagnetic in r²SCAN, unlike the real metal; the moments lower that metal by about 10 meV per Pd atom) and fcc Pt.", "Our list of phases has no other structure of this formula, so none was compared.", "r²SCAN puts the magnetic metals Cr, Fe and Co too low in energy beside many of their compounds, so one that has been made can seem unstable, most of all where that element is among its competing phases. In our tests, the formation energies of CoSb, Co₂P, Zr₂Co, HfCo₂, FeGe, FeSi and Cr₃Si lay about 0.1 to 0.2 eV per atom above measured ones, but those of Pt's alloys with Cr or Fe (CrPt₃, FePt, FePt₃ and Fe₃Pt) lay about as far below.", "r²SCAN can give a metal moments that are too large, or that the real one lacks, and can choose the wrong order."], "values": {"formation_energy_eV_per_atom": -0.075, "energy_above_hull_meV_per_atom": 56, "cohesive_energy_eV_per_atom": 5.16, "band_gap_eV": 0.0, "states_at_fermi_level_per_eV_per_atom": 0.72, "unenhanced_sommerfeld_coefficient_mJ_per_K2_per_mol_of_atoms": 1.69, "density_g_per_cm3": 15.36, "volume_Å3_per_atom": 13.49, "magnetic_order": "ferromagnetic", "kind_of_order_is_decided_in_this_method": true, "net_moment_μB_per_formula_unit": 9.5, "formation_energy_with_spin_orbit_eV_per_atom": -0.067, "band_gap_with_spin_orbit_eV": 0.0, "states_at_fermi_level_with_spin_orbit_per_eV_per_atom": 0.75, "dimensions_of_bonding": 3, "is_polar": false, "nearest_neighbours_Å": {"Co–Co": 2.36, "Pt–Pt": 2.62, "Pd–Pt": 2.71}, "neighbours": {"Co": "5 Co (1 at 2.36 and 4 at 2.53 Å), 6 Pt (2 at 2.63 and 4 at 2.76 Å) and 1 Pd at 2.81 Å [cuboctahedron]", "Pd": "8 Pt at 2.71 Å and 4 Co at 2.81 Å [cuboctahedron]", "Pt": "4 Pt (2 at 2.62 and 2 at 2.72 Å), 6 Co (2 at 2.63 and 4 at 2.76 Å) and 2 Pd at 2.71 Å [cuboctahedron]"}, "shortest_distances_of_other_pairs_Å": {"Pd–Pd": 3.82}, "lowest_mixture_of_other_formulas": [{"formula": "CoPdPt2", "space_group": "P4/mmm", "share_of_atoms": 0.444, "formation_energy_eV_per_atom": -0.133, "structure_is_by_analogy": true}, {"formula": "Co3Pt", "space_group": "P6_3/mmc", "share_of_atoms": 0.356, "formation_energy_eV_per_atom": -0.117, "structure_is_from": "the Materials Project"}, {"formula": "CoPt2", "space_group": "I4/mmm", "share_of_atoms": 0.2, "formation_energy_eV_per_atom": -0.152, "structure_is_from": "Alexandria"}], "energy_above_that_mixture_meV_per_atom": 56}, "structure": {"cell": {"a": 7.971, "c": 3.82}, "sites": [["Co", "8i", 0.3522, 0, 0], ["Pd", "2a", 0, 0, 0], ["Pt", "8h", 0.3297, 0.3297, 0]], "relaxed_in": "r²SCAN", "before_relaxation": {"source": "a calculated one from the Alexandria database", "space_group": "I4/mmm", "cell": {"a": 8.038, "c": 3.828}, "sites": [["Co", "8i", 0.3501, 0, 0], ["Pd", "2a", 0, 0, 0], ["Pt", "8h", 0.3296, 0.3296, 0]]}}, "run_times": {"relaxation_and_ground_state": ["The learned potential PET-OMat, first guess at the structure, which DFT may not use (9 atoms): 10 s on 4 vCPUs (AMD EPYC).", "r²SCAN single point, 7 runs (9 atoms): from 10 s (81 k-points, spin-polarised) to 38 s (360 k-points, spin-polarised, light settings) on 4 vCPUs, summing to 2.3 min.", "r²SCAN single point, 13 runs (spin-polarised): from 12 s to 91 s (both of those: 18 atoms, 180 k-points, light settings) on 16 vCPUs, summing to 6.9 min.", "r²SCAN relaxation, 9 runs (spin-polarised): from 7 s (9 atoms, 320 k-points, 5 steps) to 76 s (36 atoms, 5×5×5 k-mesh, 7 steps) on 16 vCPUs (AMD EPYC), summing to 5.7 min.", "r²SCAN single point with band energies (9 atoms, 1,296 k-points, bands at 229 k-points, spin-polarised): 28 s on 16 vCPUs (AMD EPYC).", "r²SCAN single point with density of states (9 atoms, 192 k-points, 1,536-point k-mesh for the density of states, spin-polarised): 14 s on 16 vCPUs (AMD EPYC).", "r²SCAN+SOC single point with density of states (9 atoms, 192 k-points, 1,536-point k-mesh for the density of states): 33 s on 16 vCPUs (AMD EPYC).", "Together these used 3.8 vCPU-hours."]}}